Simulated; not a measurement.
{"formula": "Zn2Mo3O8", "space_group": "P6_3mc", "property": "core-level binding energy in X-ray photoemission", "of": {"line": "O 1s"}, "method": {"name": "r²SCAN+U (U = 2.7 eV on Mo) without the valence electrons' spin–orbit coupling, with a core electron taken out of one atom in a supercell of 78 atoms, and the valence electrons relaxed (ΔSCF)", "program": "dft", "known_error": "We have set no line with a U against a measurement. Without one, r²SCAN's own energies in crystals with a gap were usually too high, by up to 1.3 eV for a 1s line and 3.8 for others."}, "notes": ["The hole leaves the supercell charged. The DFT code adds 0.35 eV for its periodic images, with the electrons' permittivity of 4.5 to 7.1 that it gives in r²SCAN.", "Counted from the valence band's top, an energy tells as much of that top as of the atom's charge, and a spectrum that is counted from the Fermi level would lie higher.", "The sites of O are numbered as the structure lists them, and a value without a site is the mean over its atoms.", "The energies are the calculation's own, with no measured line to set their scale. In the supercell, the DFT code's search for a lower state of the electrons was off. Satellites, vibrations and surfaces are left out.", "The remaining notes are on the crystal's structure and ground state.", "In our tests on oxides, the gap in r²SCAN with a U missed measured ones by 0.5 eV on average, and was about as often too wide as too narrow.", "A U works against bonds between atoms of Mo or W, and favours moments in their place: in our tests with r²SCAN, it removed the pairs of MoO₂'s measured structure, and took the real La₂Mo₂O₇ from 9 to 67 meV per atom above the hull. This crystal has such bonds, so its energy above the hull is probably too high."], "values": {"binding_energy_from_the_valence_band_top_eV": 529.16, "binding_energy_from_the_valence_band_top_by_site_eV": {"O1": 529.27, "O2": 529.09, "O3": 529.38, "O4": 528.94}, "counted_from": "the valence band's top"}, "structure": {"cell": {"a": 5.773, "c": 9.91}, "sites": [["Zn", "2b", "1/3", "2/3", 0], ["Zn", "2b", "1/3", "2/3", 0.4318], ["Mo", "6c", 0.1454, 0.8546, 0.6982], ["O", "2a", 0, 0, 0.0554], ["O", "2b", "1/3", "2/3", 0.8039], ["O", "6c", 0.1669, 0.8331, 0.3146], ["O", "6c", 0.4882, 0.5118, 0.5831]], "relaxed_in": "r²SCAN+U (U = 2.7 eV on Mo)", "starting_structure": "a measured one from the Crystallography Open Database"}, "ground_state": {"method": "r²SCAN+U", "program": "dft", "energy_above_hull_meV_per_atom": 94, "magnetic_order": "none"}, "notes_on_the_results": {"notes": ["The same calculation in plain r²SCAN gives a mean of 529.45 eV."]}, "run_times": {"this_property": ["r²SCAN+U single point (26 atoms, 24 k-points): 9 s on 4 vCPUs (AMD EPYC).", "r²SCAN DFPT permittivity and Born charges with their ground state (26 atoms, 75 k-points, 144-point k-mesh for the field's response in a reduced basis): 2.0 min on 16 vCPUs (AMD EPYC).", "pydefect, image-charge correction: 2 s on 4 vCPUs (Intel Xeon).", "r²SCAN+U ΔSCF core-level binding energy from a ground state and a spin-polarised core-hole run, 4 runs (78 atoms, 2×2×2 k-mesh): 41 s to 2.7 min each on 16 vCPUs (AMD EPYC), summing to 6.4 min.", "r²SCAN single point (26 atoms, 24 k-points): 7 s on 4 vCPUs (AMD EPYC).", "r²SCAN ΔSCF core-level binding energy from a ground state and a spin-polarised core-hole run, 4 runs (78 atoms, 2×2×2 k-mesh): 34 to 55 s each on 16 vCPUs (AMD EPYC), summing to 3.0 min.", "Together these used 3.1 vCPU-hours."]}}